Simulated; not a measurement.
{"fragment": "Al(CH3)2", "formula": "AlC2H6", "covered_by": "Cl*, 6 in the cell, or 5.6 a nm²", "face": "RuAl(100)", "about": "Part of a network of reactions for the thermal atomic layer deposition of RuAl on itself. The slab was cut from the crystal at rev-vdW-DF2's lattice (a = 2.993 Å), and is 8.8 Å thick, with its lowest 57% of atoms held and Al outermost. In rev-vdW-DF2 it had the lowest surface energy of 8 endings of 5 low-index faces that aren't polar, each in its smallest cell, at chemical potentials midway between those of the film's equilibria with its two neighbouring solids. In rev-vdW-DF2's tests of this slab with Cl, CO and an adatom, a finer k-mesh than the energies' moved an energy of adsorption by up to 0.02 eV (0.9%), a wider cell (where the site was the same) by 0.02 eV (0.9%), and more held layers by 0.02 eV (1.2%), where the percentages are of those energies' mean size.", "method": "Plane-wave PAW DFT in our DFT code. rev-vdW-DF2 made the structures and vibrations, from starts that learned potentials proposed, and r²SCAN+rVV10, optB88-vdW and RPBE are single points on those structures. optB88-vdW is close kin to rev-vdW-DF2, so their agreement shows little. RPBE has no dispersion, so it binds large fragments too weakly, to the slab and to each other. A star marks what is adsorbed. Energies are electronic, with no zero-point energy unless they say so. PET-MAD ran with D3 dispersion. The slab is Al48Ru36, with its lowest 48 atoms held, in a cell of 1.07 nm² by 25 Å, with a dipole correction. Its k-mesh is 2×2 shifted for structures and 3×3 for energies, which are extrapolated from a Gaussian smearing of 0.2 eV. Each energy had a search for lower electronic states. rev-vdW-DF2's also tested for a magnet, and the other methods have spin only where it found one. In a bond or a structure the slab's atoms are marked (s) and the layer's (l), and z is from the slab's highest atom under the layer alone. Atoms count as bonded within 1.22 times the sum of their covalent radii plus 0.1 Å, and hollows of different stacking aren't told apart. Wavenumbers are with the slab held still, so by the reduced mass the stretch of a bond to one of its atoms is too low, by up to about half where that atom is much the lighter. The layer is held still too, so the stretch of a heavy atom's bond to one of its light atoms can be several times too low. The layer's copies are spectators, and whatever the equation names is added to them. Every structure has that same count, which stay whole on the slab but are arranged anew, and its energy is taken against the layer alone, as its own search arranged it, which needn't be the lowest way. What is added can squeeze the spectators into the rest of a small cell, which can cost more than on a wide face at this coverage. Only a metal atom that is added, bare or in a complex, may bond to spectators, and not if one of its ligands is their like. Any other bond to one counts as another species, and so as another step. Whether such a layer would form, or last at a process's temperature, isn't tested here.", "the_layer_alone_in_rev-vdW-DF2": {"copies_by_their_bonds": {"Cl to 1 Al": 3, "Cl to 2 Al": 3}}, "known_errors": ["Against 9 binding energies of H, O and small molecules on Ru, Rh and Ir, derived from measurements, the mean absolute error was 0.33 eV (29% of the mean size) in rev-vdW-DF2, 0.49 (43%) in r²SCAN+rVV10, 0.33 (29%) in optB88-vdW and 0.29 (25%) in RPBE. In rev-vdW-DF2, all of them were too strong. RPBE's error is mostly that of NH₃ and two alkanes, which it binds too weakly or not at all. In rev-vdW-DF2, 7 differences between them of over 0.2 eV (0.61 on average) were 25% off, and 100% had the right sign. So rev-vdW-DF2 missed our pass mark (0.2 eV and 25%, with differences under 50% off and 85% right in sign). Trends between faces are barely tested. No measured case had a halogen, a precursor or a large ligand, or was on Mo or a compound.", "In all 26 whole reactions that were checked against tabulated enthalpies (of metal halides, carbonyls and RuO₄), all four methods put the way from the gaseous precursor to the film too far uphill, by a mean 1.6 to 1.9 eV a molecule (47% to 57% of the mean size). Their spread doesn't show this error, and how it's shared among the steps is unknown.", "That check is of clean faces. Among spectators only two values were checked, water's binding among O on Ru and CO's barrier to burning among O on Rh (with 0.44 of a layer, against the measured 0.5), and the mean absolute error was 0.18 eV (20% of the mean size) in rev-vdW-DF2, 0.33 (37%) in r²SCAN+rVV10, 0.18 (21%) in optB88-vdW and 0.27 (30%) in RPBE. These are too few for a pass.", "A lower arrangement may exist. A fragment that is no step's reactant has seldom had such a start.", "Of 161 random states and tops on covered faces, a search twice as long from another seed found one lower by over 0.1 eV for 29 (18%), by 1.12 eV at most, and only a higher one for 25. It found one for 1 of the 2 that had none.", "In 14 random cases with no spin in the narrower cells, VASP's r²SCAN+rVV10 gave the saddles' heights over their two ends within 0.008 eV of this program's on average (1.0% of their mean size), and 0.04 eV at worst."], "search": "The learned potential PET-MAD relaxed 68 starts, and then 32 changes to the lowest. Another learned potential relaxed the lowest again. DFT relaxed 5 of the proposed structures.", "reaction": "Al(solid) + 2 CH4(g) → Al(CH3)2* + H2(g)", "its_energy_eV": {"covered": {"rev-vdW-DF2": -0.25, "r²SCAN+rVV10": -0.47, "optB88-vdW": -0.39, "RPBE": 0.86, "range": "1.33 eV, 270% of their mean size (0.22 eV without RPBE)", "signs": "differ, but only by RPBE's"}, "clean": {"rev-vdW-DF2": 0.85, "r²SCAN+rVV10": 0.88, "optB88-vdW": 0.69, "RPBE": 1.46}}, "rise_from_the_clean_face_eV": {"rev-vdW-DF2": -1.1, "r²SCAN+rVV10": -1.35, "optB88-vdW": -1.08, "RPBE": -0.59, "range": "0.76 eV, 74% of their mean size (0.27 eV without RPBE)", "signs": "agree"}, "in_rev-vdW-DF2": {"bonded": "Al to 4 Al and 1 Ru; C to 1 Al; Al to a spectator's Cl", "bonded_on_the_clean_face": "Al to 4 Al and 1 Ru; C to 1 Al", "bonds_to_the_slab_Å": {"Al1–Al(s)": [2.54, 2.75, 2.84, 3.06], "Al1–Ru(s)": [2.67], "C2–Al(s)": [2.19]}, "own_bonds_Å": {"Al1–C2": 2.1, "C2–H3": 1.1, "C2–H4": 1.1, "C2–H5": 1.11, "Al1–C6": 1.98, "C6–H7": 1.11, "C6–H8": 1.11, "C6–H9": 1.1}, "bader_charge_e": 0.59, "bader_charges_e": {"Al1": 2.13, "C2": -0.97, "H3": 0.05, "H4": 0.05, "H5": 0.05, "C6": -0.8, "H7": 0.04, "H8": 0.0, "H9": 0.05}, "work_function_eV": {"the_layer_alone": 5.76, "with_it": 5.2}, "wavenumbers_cm-1": "113 145 173 193 207 219 249 301 324 464 543 585 611 659 688 1216 1227 1364 1379 1383 1395 2880 2903 2937 2948 2995 3007", "to_the_nearest_spectators_Å": ["Al1–Cl(l) 2.28", "H9–Cl(l) 2.70", "H8–Cl(l) 2.81"], "structure_Å": "Al1 0.00 0.00 1.46; C2 -0.53 1.94 2.08; H3 -1.59 1.84 2.38; H4 -0.35 3.02 1.94; H5 0.10 1.74 2.97; C6 -1.33 -1.07 2.47; H7 -1.32 -0.64 3.49; H8 -2.40 -1.01 2.19; H9 -1.08 -2.14 2.54; Ru(s) 0.17 -0.24 -1.19; Al(s) -0.34 1.98 -0.10; Al(s) 2.37 0.08 -0.09; Al(s) -2.03 -0.76 -0.22; Al(s) 0.58 -2.45 -0.28; Cl(l) 2.13 -0.16 2.27; Cl(l) -0.91 -4.79 2.12; Cl(l) -4.78 -2.46 1.80"}, "run_times": ["a search for a fragment's layers with the learned potential PET-MAD (104 atoms): 2,814 s on 16 vCPUs (AMD EPYC).", "anneals by molecular dynamics, and relaxations with a learned potential, and not DFT (90 atoms): 114 s on one shared H100.", "relaxations with a learned potential, and not DFT, 2 runs (90 to 99 atoms): 1 to 2 s each on one shared H100.", "rev-vdW-DF2 relaxation of a slab in our DFT code, 10 runs (90 to 99 atoms): 52 to 371 s each on 16 vCPUs (AMD EPYC, Intel Xeon).", "rev-vdW-DF2 single point on a slab in our DFT code, with a search for lower electronic states, 3 runs (90 to 99 atoms): 25 to 437 s each on 16 vCPUs (AMD EPYC, Intel Xeon).", "a search for a fragment's poses with the learned potential PET-MAD (93 atoms): 496 s on 16 vCPUs (AMD EPYC).", "a search for a fragment's poses among spectators with the learned potential PET-MAD (99 atoms): 340 s on 16 vCPUs (AMD EPYC).", "r²SCAN+rVV10 single point on a slab in our DFT code, with a search for lower electronic states, 2 runs (90 to 99 atoms): 136 to 163 s each on 16 vCPUs (AMD EPYC).", "optB88-vdW single point on a slab in our DFT code, with a search for lower electronic states, 2 runs (90 to 99 atoms): 56 to 89 s each on 16 vCPUs (AMD EPYC, Intel Xeon).", "RPBE single point on a slab in our DFT code, with a search for lower electronic states, 2 runs (90 to 99 atoms): 41 to 82 s each on 16 vCPUs (AMD EPYC, Intel Xeon).", "rev-vdW-DF2 force constants of an adsorbate by finite differences in our DFT code, 2 runs (99 atoms): 327 to 637 s each on 16 vCPUs (AMD EPYC)."]}